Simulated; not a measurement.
{"material": "amorphous SiO₂/largely crystalline HfO₂ with an oxide layer of 75% Th and 25% Sr", "family": "dipole layers between amorphous silica and largely crystalline hafnia", "design": {"dopant": "Sr", "codopant": "Th", "share": 75}, "added_cations_1e14_per_cm2": {"Sr": 1.81, "Th": 5.44}, "method": "Learned potentials made this structure. NEP89 quenched the two films, and PET-MAD relaxed them, and then, with every mass set to 25 u, melted the middle of the stack at 5000 K, held it at 3200 K for 4.5 ps, cooled it to 1400 K in 9 ps and then to 100 K, and relaxed it. r²SCAN at 500 eV (PAW, Γ point, dipole correction) then relaxed it for up to 12 steps, towards 0.12 eV/Å. Atoms tagged 0 stayed where the potentials put them, and those tagged 2 moved as one body. The undoped stacks' and crystalline oxides' values were calculated beforehand in the DFT code, with the same PAW files. A threshold shift is the vacuum step of a blank, which is the same stack with a layer of HfO₂, less this stack's.", "check_against_measurements": "This method missed its check: for six elements, differences between mean shifts were 0.32 V off, where 0.25 was allowed and predicting no change gives 0.44. That supports a large change's direction, and not its size. The other quantities are unchecked. Measured with Sr alone, in other stacks: the most negative of five caps of unknown dose (Kirsch et al., Applied Physics Letters, 2008), whose shifts were 0.25 to 0.6 V in size (Sivasubramani et al., VLSI Symposium 2007). No measured shift was compared for Th.", "limits": "There is no silicon channel, gate metal or fixed charge, and the layer was put at the interface by hand. The potentials have no explicit long-range electrostatics. PET-MAD's energies favour large dipoles more than r²SCAN's do, so it probably exaggerates differences between layers. The slab's free faces can set its gap. The melt's height is fixed by an assumed volume for each oxide, which the added thickness mostly repeats.", "note": "This is one small glass. Its step scatters from glass to glass by 0.6 to 1.2 V, depending on the layer, so only the mean of many is a prediction. A state's shares are as the DFT code divides it among the atoms, and another division would give other shares.", "zero_of_the_shifts": "The blank only adds HfO₂ to HfO₂, which should shift nothing, yet its vacuum step lies 0.26 ± 0.05 V from that of the stack with no layer, for an unknown cause. So the zero of these shifts is unsure by about that much, and those from the blank were mostly more negative than the measured ones.", "threshold_shift_of_all_cells_V": {"mean": -0.555, "standard_error": 0.072, "cells": 128, "mean_from_the_stack_with_no_layer": -0.291}, "r2SCAN": {"vacuum_step_hafnia_less_silica_eV": -0.2, "slab_gap_eV": 3.858, "highest_filled_state_shares": {"O": 0.96, "Si": 0.0, "Hf": 0.04, "Th": 0.0, "Sr": 0.0}, "lowest_empty_state_shares": {"O": 0.58, "Si": 0.06, "Hf": 0.04, "Th": 0.26, "Sr": 0.07}, "threshold_shift_V": -1.029, "largest_force_left_eV_per_angstrom": 0.096, "dopants": {"Sr": {"effective_coordination_number": 4.91, "oxygen_bond_angstrom": 2.543, "share_of_its_oxygens_on_Si": 0.8, "share_of_its_oxygens_on_Hf": 0.1}, "Th": {"effective_coordination_number": 5.86, "oxygen_bond_angstrom": 2.325, "share_of_its_oxygens_on_Si": 0.36, "share_of_its_oxygens_on_Hf": 0.68}}, "Si_O_Si_bridges": 42, "oxygens_on_one_Si": 12, "O_O_bonds": 0}, "structure_from_the_learned_potentials": {"cell_angstrom": [10.5, 10.5, 30.0], "elements": "O Si O O Si Si O O O O O Si O Si O Si O O Si O O O O Si Si O Si O Si O Si O O O Si Si O O Si O O O Si O Si O Si Si Si O O O Si Si O O O Si O O O O O O O Si O O O O O O O O O Hf Hf O O O O O O O O Hf O O O O O O O Hf O O O O O O Hf Hf O O O O Hf O Hf Hf O O O Hf Hf O O O O Hf O O O Hf O Hf O O O Hf Hf Hf O Hf O Hf O Hf Hf Hf Hf O O Hf O O Th O O O O Th Th Sr O Sr Th Th O O O O O O O Th", "tags": "1000001100100110001011011011110010101011100100010011000011100010000010102122111222221221122212122111122111111221111212211121222222222211112211111111111111111111111111", "positions_angstrom": [[8.302, 9.449, 9.805], [5.124, 1.172, 6.408], [5.323, 3.706, 8.746], [8.865, 1.651, 6.111], [7.66, 2.62, 6.63], [10.136, 1.412, 7.081], [8.022, 0.917, 12.709], [3.791, 0.328, 10.629], [8.237, 4.099, 6.378], [4.528, 6.225, 8.752], [7.102, 6.385, 14.831], [8.641, 9.618, 8.238], [7.549, 8.554, 5.387], [3.984, 2.125, 13.41], [3.175, 2.556, 12.073], [0.167, 6.698, 8.772], [8.772, 8.165, 7.536], [3.753, 8.69, 9.213], [2.869, 9.972, 9.596], [9.89, 0.076, 7.96], [9.549, 4.205, 10.227], [4.813, 3.321, 14.115], [0.75, 8.021, 7.976], [8.195, 6.815, 15.993], [0.425, 8.694, 11.267], [2.434, 0.303, 8.272], [7.192, 8.71, 10.746], [7.929, 7.772, 11.797], [2.288, 3.508, 11.106], [3.251, 4.356, 10.129], [5.025, 7.752, 8.797], [9.002, 6.321, 5.568], [6.023, 1.756, 10.465], [10.246, 2.674, 8.11], [9.34, 1.07, 11.834], [6.013, 2.256, 8.943], [10.106, 10.103, 11.764], [3.163, 4.462, 7.349], [10.197, 2.833, 9.719], [1.382, 4.361, 12.157], [6.13, 9.75, 11.348], [3.552, 1.296, 6.028], [1.809, 5.321, 7.047], [0.869, 8.11, 12.669], [9.44, 5.14, 6.596], [1.423, 5.681, 8.6], [2.34, 0.419, 6.662], [0.17, 3.768, 13.108], [8.935, 7.883, 5.928], [7.305, 10.165, 7.514], [1.582, 9.41, 10.379], [10.322, 2.195, 12.639], [4.047, 4.688, 8.741], [1.264, 8.144, 6.427], [5.156, 1.198, 8.046], [0.493, 4.634, 6.326], [6.287, 7.706, 9.818], [5.253, 0.589, 11.297], [9.272, 1.638, 10.331], [9.471, 5.82, 8.074], [0.996, 1.225, 6.257], [10.416, 8.448, 5.524], [9.515, 4.914, 13.02], [2.024, 6.709, 6.18], [6.22, 2.295, 5.918], [6.49, 9.203, 6.466], [7.465, 2.416, 8.234], [5.609, 8.139, 7.321], [10.331, 7.366, 10.27], [2.268, 9.375, 6.14], [1.254, 2.64, 10.207], [5.518, 10.246, 5.731], [4.432, 4.972, 24.563], [5.887, 10.095, 18.943], [6.916, 10.221, 22.796], [8.391, 3.221, 24.183], [9.74, 6.784, 20.412], [8.925, 8.786, 19.002], [5.42, 4.791, 16.083], [1.666, 3.218, 22.797], [4.434, 8.47, 24.56], [6.914, 3.222, 22.8], [9.639, 3.23, 22.595], [4.434, 1.471, 24.56], [9.572, 0.865, 15.26], [5.802, 4.972, 23.09], [4.392, 10.223, 22.603], [5.084, 2.892, 18.589], [2.509, 3.501, 19.645], [1.667, 6.718, 22.799], [1.992, 1.466, 24.61], [9.686, 1.473, 24.549], [10.347, 1.404, 17.832], [0.553, 4.968, 23.082], [1.3, 9.294, 15.705], [7.246, 8.472, 24.611], [1.991, 4.966, 24.612], [1.405, 9.963, 18.49], [2.92, 5.386, 17.049], [3.203, 1.106, 20.176], [1.638, 1.615, 18.85], [0.556, 8.467, 23.08], [4.388, 6.723, 22.605], [5.188, 4.881, 20.908], [7.766, 0.313, 17.08], [0.475, 8.296, 20.943], [6.569, 4.468, 14.428], [9.187, 5.53, 16.206], [1.623, 4.984, 18.564], [0.557, 1.467, 23.079], [7.247, 1.47, 24.61], [5.822, 1.747, 16.379], [4.486, 8.929, 15.699], [4.598, 10.231, 20.538], [4.319, 3.048, 20.441], [1.992, 8.469, 24.611], [0.451, 6.772, 18.698], [6.916, 6.721, 22.801], [1.669, 10.219, 22.794], [1.796, 8.201, 19.408], [0.391, 1.802, 20.582], [5.838, 8.41, 20.95], [9.685, 4.973, 24.556], [9.555, 3.175, 20.324], [9.687, 8.47, 24.551], [8.392, 6.719, 24.184], [4.387, 3.226, 22.605], [9.639, 6.722, 22.595], [7.245, 4.971, 24.613], [3.137, 3.217, 24.189], [8.393, 10.22, 24.181], [5.804, 1.47, 23.089], [9.642, 10.222, 22.595], [3.139, 10.217, 24.186], [3.346, 8.63, 20.562], [7.066, 8.137, 19.153], [1.62, 3.178, 17.292], [4.45, 6.736, 20.536], [3.138, 6.717, 24.189], [5.805, 8.472, 23.088], [6.549, 1.431, 18.326], [5.644, 1.509, 20.944], [0.034, 4.985, 20.932], [2.962, 9.734, 16.66], [2.687, 6.23, 19.826], [6.656, 4.726, 12.45], [3.877, 3.08, 16.485], [8.0, 2.424, 19.281], [3.055, 1.497, 14.564], [10.188, 4.073, 18.621], [3.068, 8.089, 17.735], [9.867, 3.179, 16.467], [7.353, 0.867, 14.883], [1.069, 0.185, 13.806], [7.846, 6.577, 20.077], [0.525, 6.834, 14.67], [9.833, 9.809, 17.168], [8.221, 5.595, 11.341], [3.148, 1.074, 17.44], [0.646, 3.733, 14.647], [9.151, 8.08, 15.596], [5.084, 1.023, 12.861], [5.334, 6.973, 18.78], [7.86, 3.078, 15.016], [7.204, 7.376, 17.188], [4.811, 6.902, 16.64]]}, "structure_after_r2SCAN": {"cell_angstrom": [10.5, 10.5, 30.0], "elements": "O Si O O Si Si O O O O O Si O Si O Si O O Si O O O O Si Si O Si O Si O Si O O O Si Si O O Si O O O Si O Si O Si Si Si O O O Si Si O O O Si O O O O O O O Si O O O O O O O O O Hf Hf O O O O O O O O Hf O O O O O O O Hf O O O O O O Hf Hf O O O O Hf O Hf Hf O O O Hf Hf O O O O Hf O O O Hf O Hf O O O Hf Hf Hf O Hf O Hf O Hf Hf Hf Hf O O Hf O O Th O O O O Th Th Sr O Sr Th Th O O O O O O O Th", "tags": "1000001100100110001011011011110010101011100100010011000011100010000010102122111222221221122212122111122111111221111212211121222222222211112211111111111111111111111111", "positions_angstrom": [[8.324, 9.424, 9.801], [5.124, 1.172, 6.408], [5.323, 3.706, 8.746], [8.865, 1.651, 6.111], [7.66, 2.62, 6.63], [10.136, 1.412, 7.081], [8.055, 0.833, 12.635], [3.805, 0.334, 10.602], [8.237, 4.099, 6.378], [4.528, 6.225, 8.752], [7.225, 6.123, 14.759], [8.641, 9.618, 8.238], [7.549, 8.554, 5.387], [4.055, 2.073, 13.356], [3.328, 2.55, 11.988], [0.167, 6.698, 8.772], [8.772, 8.165, 7.536], [3.753, 8.69, 9.213], [2.873, 9.972, 9.597], [9.89, 0.076, 7.96], [9.622, 4.197, 10.239], [4.906, 3.222, 14.094], [0.75, 8.021, 7.976], [8.31, 6.495, 15.951], [0.465, 8.64, 11.269], [2.434, 0.303, 8.272], [7.205, 8.674, 10.726], [7.916, 7.762, 11.813], [2.352, 3.478, 11.098], [3.256, 4.395, 10.128], [5.025, 7.752, 8.797], [9.002, 6.321, 5.568], [6.045, 1.737, 10.452], [10.246, 2.674, 8.11], [9.406, 1.002, 11.831], [6.013, 2.256, 8.943], [10.152, 10.025, 11.78], [3.163, 4.462, 7.349], [10.252, 2.816, 9.731], [1.468, 4.274, 12.207], [6.116, 9.71, 11.272], [3.552, 1.296, 6.028], [1.809, 5.321, 7.047], [0.925, 8.003, 12.64], [9.44, 5.14, 6.596], [1.423, 5.681, 8.6], [2.34, 0.419, 6.662], [0.277, 3.634, 13.16], [8.935, 7.883, 5.928], [7.305, 10.165, 7.514], [1.6, 9.384, 10.376], [10.408, 2.092, 12.647], [4.047, 4.688, 8.741], [1.264, 8.144, 6.427], [5.156, 1.198, 8.046], [0.493, 4.634, 6.326], [6.308, 7.682, 9.784], [5.272, 0.562, 11.267], [9.36, 1.594, 10.332], [9.471, 5.82, 8.074], [0.996, 1.225, 6.257], [10.416, 8.448, 5.524], [9.647, 4.81, 13.094], [2.024, 6.709, 6.18], [6.22, 2.295, 5.918], [6.49, 9.203, 6.466], [7.465, 2.416, 8.234], [5.609, 8.139, 7.321], [10.34, 7.347, 10.264], [2.268, 9.375, 6.14], [1.32, 2.626, 10.182], [5.518, 10.246, 5.731], [4.579, 4.529, 24.53], [6.027, 9.673, 18.888], [7.063, 9.778, 22.762], [8.538, 2.778, 24.149], [9.891, 6.352, 20.374], [9.088, 8.37, 18.989], [5.68, 4.43, 16.16], [1.814, 2.775, 22.763], [4.581, 8.027, 24.526], [7.06, 2.779, 22.766], [9.786, 2.787, 22.562], [4.582, 1.028, 24.526], [9.678, 0.517, 15.197], [5.948, 4.529, 23.056], [4.539, 9.78, 22.569], [5.238, 2.476, 18.566], [2.674, 3.069, 19.612], [1.814, 6.275, 22.765], [2.139, 1.023, 24.576], [9.833, 1.03, 24.515], [10.524, 1.007, 17.761], [0.7, 4.525, 23.048], [1.411, 8.958, 15.657], [7.393, 8.029, 24.577], [2.138, 4.523, 24.578], [1.546, 9.534, 18.452], [3.132, 4.983, 17.042], [3.37, 0.658, 20.1], [1.795, 1.211, 18.806], [0.703, 8.024, 23.046], [4.535, 6.28, 22.571], [5.345, 4.437, 20.872], [7.921, -0.047, 17.043], [0.628, 7.854, 20.917], [6.75, 4.167, 14.456], [9.211, 5.167, 16.208], [1.79, 4.573, 18.551], [0.704, 1.024, 23.045], [7.394, 1.027, 24.576], [5.953, 1.362, 16.325], [4.524, 8.532, 15.615], [4.757, 9.791, 20.505], [4.474, 2.607, 20.416], [2.139, 8.026, 24.577], [0.625, 6.342, 18.667], [7.062, 6.278, 22.767], [1.816, 9.776, 22.76], [1.956, 7.779, 19.401], [0.538, 1.394, 20.521], [6.008, 7.99, 20.919], [9.832, 4.53, 24.522], [9.688, 2.754, 20.314], [9.834, 8.027, 24.517], [8.539, 6.276, 24.15], [4.534, 2.783, 22.571], [9.786, 6.279, 22.561], [7.392, 4.528, 24.58], [3.284, 2.774, 24.155], [8.54, 9.776, 24.147], [5.951, 1.027, 23.055], [9.789, 9.779, 22.561], [3.286, 9.774, 24.153], [3.512, 8.191, 20.536], [7.225, 7.727, 19.143], [1.757, 2.824, 17.254], [4.621, 6.295, 20.502], [3.286, 6.274, 24.155], [5.952, 8.028, 23.054], [6.688, 1.02, 18.297], [5.801, 1.068, 20.903], [0.197, 4.556, 20.899], [3.063, 9.322, 16.661], [2.857, 5.808, 19.801], [6.839, 4.485, 12.463], [4.041, 2.74, 16.489], [8.158, 2.001, 19.221], [3.088, 1.442, 14.464], [10.33, 3.663, 18.617], [3.226, 7.68, 17.723], [9.994, 2.844, 16.48], [7.471, 0.522, 14.85], [1.159, -0.01, 13.842], [7.995, 6.154, 20.04], [0.693, 6.591, 14.601], [9.958, 9.431, 17.159], [8.329, 5.556, 11.477], [3.267, 0.697, 17.341], [0.762, 3.562, 14.684], [9.302, 7.726, 15.54], [5.131, 0.939, 12.836], [5.51, 6.558, 18.757], [7.993, 2.726, 15.0], [7.329, 7.1, 17.127], [4.946, 6.525, 16.629]]}, "run_times": ["melt and quench of 2 cells with the learned potential PET-MAD, 64 runs (166 atoms): 2,112 to 5,669 s each on 4 vCPUs (AMD EPYC, Intel Xeon).", "r²SCAN relaxation, 128 runs (166 atoms): 172 to 1,540 s each on 16 vCPUs (AMD EPYC, Intel Xeon).", "HSE06 single point, 4 runs (166 atoms): 456 to 964 s each on 16 vCPUs (AMD EPYC, Intel Xeon)."]}